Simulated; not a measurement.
{"material": "amorphous SiO₂/largely crystalline HfO₂ with an oxide layer of 75% Li and 25% Sr", "family": "dipole layers between amorphous silica and largely crystalline hafnia", "design": {"dopant": "Sr", "codopant": "Li", "share": 75}, "added_cations_1e14_per_cm2": {"Li": 5.44, "Sr": 1.81}, "method": "Learned potentials made this structure. NEP89 quenched the two films, and PET-MAD relaxed them, and then, with every mass set to 25 u, melted the middle of the stack at 5000 K, held it at 3200 K for 4.5 ps, cooled it to 1400 K in 9 ps and then to 100 K, and relaxed it. r²SCAN at 500 eV (PAW, Γ point, dipole correction) then relaxed it for up to 12 steps, towards 0.12 eV/Å. Atoms tagged 0 stayed where the potentials put them, and those tagged 2 moved as one body. The undoped stacks' and crystalline oxides' values were calculated beforehand in the DFT code, with the same PAW files. A threshold shift is the vacuum step of a blank, which is the same stack with a layer of HfO₂, less this stack's.", "check_against_measurements": "This method missed its check: for six elements, differences between mean shifts were 0.32 V off, where 0.25 was allowed and predicting no change gives 0.44. That supports a large change's direction, and not its size. The other quantities are unchecked. No measured shift was compared for Li. Measured with Sr alone, in other stacks: the most negative of five caps of unknown dose (Kirsch et al., Applied Physics Letters, 2008), whose shifts were 0.25 to 0.6 V in size (Sivasubramani et al., VLSI Symposium 2007).", "limits": "There is no silicon channel, gate metal or fixed charge, and the layer was put at the interface by hand. The potentials have no explicit long-range electrostatics. PET-MAD's energies favour large dipoles more than r²SCAN's do, so it probably exaggerates differences between layers. The slab's free faces can set its gap. The melt's height is fixed by an assumed volume for each oxide, which the added thickness mostly repeats.", "note": "This is one small glass. Its step scatters from glass to glass by 0.6 to 1.2 V, depending on the layer, so only the mean of many is a prediction. A state's shares are as the DFT code divides it among the atoms, and another division would give other shares.", "zero_of_the_shifts": "The blank only adds HfO₂ to HfO₂, which should shift nothing, yet its vacuum step lies 0.26 ± 0.05 V from that of the stack with no layer, for an unknown cause. So the zero of these shifts is unsure by about that much, and those from the blank were mostly more negative than the measured ones.", "threshold_shift_of_all_cells_V": {"mean": -1.035, "standard_error": 0.076, "cells": 128, "mean_from_the_stack_with_no_layer": -0.77}, "r2SCAN": {"vacuum_step_hafnia_less_silica_eV": -0.513, "slab_gap_eV": 4.508, "highest_filled_state_shares": {"Si": 0.0, "O": 0.95, "Hf": 0.05, "Li": 0.0, "Sr": 0.0}, "lowest_empty_state_shares": {"Si": 0.06, "O": 0.58, "Hf": 0.3, "Li": 0.04, "Sr": 0.03}, "threshold_shift_V": -0.883, "largest_force_left_eV_per_angstrom": 0.334, "dopants": {"Li": {"effective_coordination_number": 2.98, "oxygen_bond_angstrom": 1.957, "share_of_its_oxygens_on_Si": 0.37, "share_of_its_oxygens_on_Hf": 0.74}, "Sr": {"effective_coordination_number": 4.53, "oxygen_bond_angstrom": 2.506, "share_of_its_oxygens_on_Si": 0.75, "share_of_its_oxygens_on_Hf": 0.42}}, "Si_O_Si_bridges": 42, "oxygens_on_one_Si": 12, "O_O_bonds": 0}, "structure_from_the_learned_potentials": {"cell_angstrom": [10.5, 10.5, 28.0], "elements": "Si O O Si O O O O O O O O O O Si O O O O Si O Si O Si O O O Si O O Si O Si Si O O O O O Si O O Si Si Si Si Si O O O O O O Si Si O O O Si Si Si Si O O O O O O Si Si O O O O Hf O O Hf Hf O O Hf O O O O O Hf Hf O O Hf Hf O O Hf O O O O O Hf O O O Hf Hf Hf O O Hf O O O Hf O O O O O O O O Hf O Hf Hf Hf Hf O O O O O O O O Hf Hf Hf Hf O O O Li Li O Li O Li Li O Li Sr O Sr O", "tags": "1001111100110100100000001010110110011001000101000001100100111100111110012212212222211111122211212111212122211212122211221122112121112212122211111111111111111", "positions_angstrom": [[5.522, 5.09, 10.065], [6.033, 1.217, 6.485], [3.886, 8.082, 8.801], [3.174, 3.311, 11.262], [0.663, 9.333, 14.804], [0.999, 6.479, 11.957], [10.23, 0.502, 9.933], [6.743, 4.124, 10.424], [4.447, 2.524, 8.212], [1.002, 2.716, 5.448], [3.823, 2.914, 12.738], [6.648, 1.587, 10.191], [8.086, 0.843, 8.171], [1.731, 8.006, 10.097], [3.244, 1.565, 8.741], [6.092, 9.52, 8.017], [1.707, 3.928, 11.497], [9.304, 9.105, 8.22], [6.905, 5.936, 6.214], [1.547, 9.244, 6.052], [5.449, 5.414, 8.464], [9.769, 4.477, 8.681], [0.288, 3.91, 7.581], [2.596, 6.413, 6.175], [6.724, 0.184, 12.466], [10.462, 9.365, 5.773], [8.013, 9.816, 10.357], [6.982, 0.121, 7.187], [3.814, 4.249, 15.202], [4.126, 4.4, 10.538], [2.14, 1.703, 6.063], [10.043, 4.651, 12.832], [5.127, 6.882, 12.446], [4.805, 9.402, 8.988], [7.857, 9.764, 6.119], [8.829, 3.214, 9.196], [3.608, 6.933, 11.86], [8.753, 5.523, 7.991], [1.642, 5.239, 5.577], [3.283, 2.969, 14.318], [5.622, 3.816, 6.312], [9.032, 7.354, 6.156], [8.516, 5.862, 6.427], [6.674, 0.111, 10.836], [4.952, 2.414, 6.661], [2.148, 8.729, 14.347], [9.152, 8.893, 6.585], [4.192, 6.049, 6.156], [2.104, 0.169, 5.511], [2.278, 7.878, 5.47], [9.487, 4.816, 5.566], [2.981, 2.013, 10.284], [1.942, 8.725, 12.677], [5.515, 5.344, 6.828], [2.284, 7.912, 8.552], [5.362, 9.721, 10.472], [2.138, 6.531, 7.73], [2.01, 1.713, 7.699], [9.018, 10.414, 9.135], [2.163, 7.511, 11.61], [0.459, 4.985, 11.594], [7.735, 2.851, 10.365], [3.814, 0.082, 8.579], [1.738, 9.137, 7.656], [10.411, 5.086, 10.044], [8.47, 2.592, 11.741], [5.868, 6.338, 11.086], [6.167, 10.181, 14.827], [6.653, 9.393, 13.485], [0.465, 4.179, 5.991], [3.65, 2.209, 5.714], [5.594, 8.392, 12.832], [7.191, 10.064, 22.485], [1.943, 3.053, 22.503], [6.706, 8.279, 18.221], [1.944, 10.057, 22.49], [4.387, 6.55, 22.552], [9.907, 6.104, 17.515], [5.816, 3.053, 21.011], [9.631, 3.057, 22.549], [7.191, 3.06, 22.479], [0.571, 10.058, 21.019], [9.632, 6.56, 22.542], [5.305, 6.064, 13.817], [9.853, 7.024, 15.803], [8.508, 1.615, 17.649], [0.749, 2.958, 18.888], [4.986, 3.056, 16.7], [6.92, 5.005, 18.388], [1.943, 6.56, 22.501], [4.387, 3.048, 22.546], [0.573, 3.059, 21.028], [2.141, 4.672, 18.354], [5.978, 3.23, 18.671], [9.956, 4.808, 20.733], [4.472, 10.059, 16.276], [1.98, 8.305, 20.539], [0.55, 10.322, 18.95], [6.0, 9.925, 18.942], [3.257, 2.951, 17.858], [7.228, 8.307, 20.534], [10.031, 2.894, 17.162], [9.954, 8.309, 20.727], [8.194, 6.83, 18.234], [1.982, 4.81, 20.546], [8.486, 8.308, 22.116], [3.235, 1.3, 22.124], [7.509, 1.021, 16.04], [0.814, 6.347, 18.865], [7.229, 4.815, 20.53], [1.933, 1.093, 18.383], [4.386, 10.05, 22.549], [9.67, 2.858, 15.176], [9.632, 10.058, 22.542], [8.482, 1.308, 22.113], [7.226, 1.308, 20.527], [0.892, 1.395, 16.684], [5.771, 6.593, 18.934], [9.955, 1.311, 20.729], [4.7, 1.301, 20.728], [3.22, 10.162, 17.805], [5.859, 4.991, 16.641], [4.705, 4.804, 20.736], [3.235, 8.3, 22.125], [3.327, 5.899, 17.43], [4.314, 6.26, 15.74], [8.483, 4.808, 22.116], [9.202, 8.814, 15.342], [5.817, 10.054, 21.016], [0.364, 0.936, 12.725], [5.656, 1.079, 17.02], [9.042, 0.334, 14.928], [1.979, 1.312, 20.539], [4.703, 8.302, 20.734], [8.733, 4.418, 17.648], [7.193, 6.559, 22.495], [2.749, 7.325, 14.897], [0.574, 6.558, 21.024], [5.822, 6.554, 21.022], [3.238, 4.801, 22.129], [0.383, 1.261, 14.58], [3.194, 9.874, 14.766], [5.186, 8.144, 16.632], [0.741, 4.609, 16.838], [10.246, 1.914, 11.276], [6.487, 1.302, 18.757], [8.086, 8.624, 13.677], [5.541, 1.448, 13.886], [4.077, 1.811, 15.157], [9.263, 0.562, 19.01], [3.054, 8.522, 18.992], [1.705, 2.849, 14.344], [0.476, 4.284, 14.506], [10.137, 9.476, 11.831], [7.954, 9.288, 16.835], [7.925, 4.004, 13.592], [6.667, 2.587, 15.189]]}, "structure_after_r2SCAN": {"cell_angstrom": [10.5, 10.5, 28.0], "elements": "Si O O Si O O O O O O O O O O Si O O O O Si O Si O Si O O O Si O O Si O Si Si O O O O O Si O O Si Si Si Si Si O O O O O O Si Si O O O Si Si Si Si O O O O O O Si Si O O O O Hf O O Hf Hf O O Hf O O O O O Hf Hf O O Hf Hf O O Hf O O O O O Hf O O O Hf Hf Hf O O Hf O O O Hf O O O O O O O O Hf O Hf Hf Hf Hf O O O O O O O O Hf Hf Hf Hf O O O Li Li O Li O Li Li O Li Sr O Sr O", "tags": "1001111100110100100000001010110110011001000101000001100100111100111110012212212222211111122211212111212122211212122211221122112121112212122211111111111111111", "positions_angstrom": [[5.546, 5.051, 10.046], [6.033, 1.217, 6.485], [3.886, 8.082, 8.801], [3.106, 3.344, 11.186], [0.706, 9.219, 14.719], [0.899, 6.57, 11.953], [10.266, 0.476, 9.866], [6.777, 4.098, 10.454], [4.447, 2.524, 8.212], [1.002, 2.716, 5.448], [3.675, 2.876, 12.645], [6.65, 1.563, 10.206], [8.086, 0.843, 8.171], [1.712, 7.992, 10.077], [3.244, 1.565, 8.741], [6.092, 9.52, 8.017], [1.69, 4.066, 11.415], [9.304, 9.105, 8.22], [6.905, 5.936, 6.214], [1.547, 9.244, 6.052], [5.449, 5.414, 8.464], [9.769, 4.477, 8.681], [0.288, 3.91, 7.581], [2.596, 6.413, 6.175], [6.712, 0.066, 12.463], [10.462, 9.365, 5.773], [8.027, 9.807, 10.335], [6.982, 0.121, 7.187], [3.508, 4.221, 15.028], [4.157, 4.344, 10.483], [2.14, 1.703, 6.063], [9.933, 4.692, 12.74], [5.07, 6.798, 12.37], [4.805, 9.402, 8.988], [7.857, 9.764, 6.119], [8.838, 3.208, 9.18], [3.555, 6.767, 11.76], [8.753, 5.523, 7.991], [1.642, 5.239, 5.577], [2.99, 2.942, 14.166], [5.622, 3.816, 6.312], [9.032, 7.354, 6.156], [8.516, 5.862, 6.427], [6.687, 0.078, 10.84], [4.952, 2.414, 6.661], [2.217, 8.659, 14.291], [9.152, 8.893, 6.585], [4.192, 6.049, 6.156], [2.104, 0.169, 5.511], [2.278, 7.878, 5.47], [9.487, 4.816, 5.566], [2.883, 2.034, 10.241], [2.078, 8.742, 12.611], [5.515, 5.344, 6.828], [2.284, 7.912, 8.552], [5.365, 9.705, 10.466], [2.138, 6.531, 7.73], [2.01, 1.713, 7.699], [9.022, 10.417, 9.119], [2.165, 7.492, 11.589], [0.399, 5.058, 11.558], [7.766, 2.808, 10.358], [3.814, 0.082, 8.579], [1.738, 9.137, 7.656], [10.376, 5.17, 10.006], [8.522, 2.523, 11.71], [5.872, 6.329, 11.021], [6.266, 9.965, 14.814], [6.636, 9.216, 13.422], [0.465, 4.179, 5.991], [3.65, 2.209, 5.714], [5.459, 8.313, 12.805], [6.957, 9.826, 22.099], [1.709, 2.815, 22.116], [6.726, 7.985, 17.974], [1.709, 9.82, 22.104], [4.152, 6.312, 22.165], [9.733, 5.882, 17.112], [5.581, 2.815, 20.625], [9.396, 2.819, 22.162], [6.956, 2.823, 22.092], [0.336, 9.821, 20.632], [9.398, 6.322, 22.156], [5.29, 5.891, 13.67], [9.737, 6.734, 15.366], [8.315, 1.387, 17.275], [0.544, 2.75, 18.551], [4.753, 2.903, 16.431], [6.785, 4.756, 18.06], [1.709, 6.322, 22.115], [4.152, 2.81, 22.16], [0.338, 2.822, 20.641], [1.96, 4.501, 18.017], [5.794, 3.013, 18.37], [9.721, 4.57, 20.347], [4.65, 9.809, 16.384], [1.745, 8.068, 20.152], [0.424, 10.036, 18.533], [5.782, 9.679, 18.389], [3.06, 2.782, 17.605], [6.993, 8.07, 20.147], [9.83, 2.678, 16.909], [9.72, 8.071, 20.341], [8.114, 6.46, 18.085], [1.748, 4.573, 20.159], [8.251, 8.07, 21.729], [3.001, 1.063, 21.738], [7.461, 1.166, 15.446], [0.618, 6.161, 18.479], [6.995, 4.578, 20.143], [1.784, 0.878, 18.044], [4.152, 9.813, 22.163], [9.235, 2.534, 14.937], [9.398, 9.82, 22.155], [8.248, 1.07, 21.726], [6.992, 1.071, 20.141], [0.741, 1.242, 16.347], [5.648, 6.346, 18.574], [9.72, 1.074, 20.342], [4.465, 1.064, 20.341], [3.102, 9.963, 17.616], [5.687, 4.77, 16.35], [4.47, 4.566, 20.35], [3.001, 8.062, 21.738], [3.163, 5.822, 17.258], [4.217, 6.133, 15.573], [8.248, 4.57, 21.73], [9.229, 8.633, 15.166], [5.582, 9.816, 20.63], [0.486, 0.724, 12.516], [5.659, 1.07, 16.629], [8.946, 0.073, 14.533], [1.745, 1.075, 20.153], [4.468, 8.064, 20.347], [8.52, 4.209, 17.132], [6.958, 6.322, 22.109], [2.646, 7.157, 14.723], [0.339, 6.321, 20.638], [5.587, 6.316, 20.635], [3.004, 4.564, 21.743], [0.207, 1.152, 14.322], [3.375, 9.623, 14.823], [5.289, 7.838, 16.364], [0.564, 4.384, 16.489], [10.299, 1.822, 11.2], [6.557, 1.162, 18.305], [8.011, 8.352, 13.532], [5.113, 1.453, 13.619], [3.745, 1.756, 14.963], [9.103, -0.083, 18.252], [2.398, 8.191, 18.397], [1.404, 2.856, 14.105], [0.384, 4.445, 14.403], [10.176, 9.286, 11.686], [8.255, 8.874, 16.847], [7.686, 4.157, 13.363], [6.365, 2.56, 14.638]]}, "run_times": ["melt and quench of 2 cells with the learned potential PET-MAD, 64 runs (157 atoms): 3,216 to 5,076 s each on 4 vCPUs (AMD EPYC).", "r²SCAN relaxation, 128 runs (157 atoms): 80 to 782 s each on 16 vCPUs (AMD EPYC, Intel Xeon).", "HSE06 single point, 4 runs (157 atoms): 375 to 654 s each on 16 vCPUs (AMD EPYC)."]}